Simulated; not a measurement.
{"formula": "Mg5Ag2Ga12", "space_group": "C2/m", "property": "relaxed structure and formation energy", "method": {"name": "r²SCAN", "program": "dft", "known_error": "On alloys and other crystals with few anions or none in our tests, it missed measured formation enthalpies by 0.05 eV per atom and volumes by 1.5% on average. Its competing phases and elements may have used any of our builds. Put on one zero, their energies agreed within 0.13 meV per atom in nine of ten, but about one magnetic run in fifty ended in another state."}, "notes": ["The hull is built from a list of measured and predicted phases of these elements, in the same method. Most of those were relaxed by a learned potential and then loosely by DFT, which in a few left the potential's cell as it was.", "In our tests the cohesive energies of 22 transition metals missed by 0.4 eV per atom on average, and a compound carries its elements' errors in proportion.", "The states at the Fermi level are averaged over about 0.1 eV.", "A label such as Mg1 counts that element's sites, in the structure's order.", "The formation energy is relative to hcp Mg, fcc Ag and α-Ga.", "Our list of phases has no other structure of this formula, so none was compared."], "values": {"formation_energy_eV_per_atom": -0.041, "energy_above_hull_meV_per_atom": 87, "cohesive_energy_eV_per_atom": 2.59, "band_gap_eV": 0.0, "states_at_fermi_level_per_eV_per_atom": 0.3, "unenhanced_sommerfeld_coefficient_mJ_per_K2_per_mol_of_atoms": 0.71, "density_g_per_cm3": 5.56, "volume_Å3_per_atom": 18.44, "magnetic_order": "none", "dimensions_of_bonding": 3, "is_polar": false, "nearest_neighbours_Å": {"Ga–Ga": 2.53, "Ag–Ga": 2.65, "Mg–Ga": 2.8}, "neighbours": {"Mg1": "10 Ga (4 at 2.99, 4 at 3.07 and 2 at 3.23 Å)", "Mg2": "11 Ga at 2.85 to 3.37 Å and 2 Mg at 3.11 and 3.35 Å", "Mg3": "9 Ga at 2.80 to 3.18 Å, 2 Ag at 3.02 Å and 2 Mg at 3.11 and 3.35 Å", "Ag": "8 Ga at 2.65 to 2.77 Å and 2 Mg at 3.02 Å", "Ga1": "2 Ag at 2.73 Å, 5 Ga (2 at 2.73, 2 at 2.75 and 1 at 2.96 Å) and 3 Mg (1 at 2.80, 1 at 3.18 and 1 at 3.23 Å)", "Ga2": "5 Ga (1 at 2.53, 2 at 2.88 and 2 at 3.22 Å), 2 Ag at 2.77 Å and 4 Mg (3 at 2.92 to 2.97 and 1 at 3.37 Å)", "Ga3": "4 Ga at 2.65 to 2.88 Å, 1 Ag at 2.65 Å and 4 Mg at 2.85 to 2.99 Å", "Ga4": "4 Ga (3 at 2.65 to 2.75 and 1 at 3.22 Å), 1 Ag at 2.75 Å and 5 Mg at 2.91 to 3.18 Å"}, "lowest_mixture_of_other_formulas": [{"formula": "Mg2Ga5", "space_group": "I4/mmm", "share_of_atoms": 0.852, "formation_energy_eV_per_atom": -0.137, "structure_is_from": "the Materials Project"}, {"formula": "Mg2Ag6Ga", "space_group": "P4_2/mnm", "share_of_atoms": 0.089, "formation_energy_eV_per_atom": -0.114, "structure_is_from": "Alexandria"}, {"formula": "Ag7Ga2", "space_group": "P-62m", "share_of_atoms": 0.059, "formation_energy_eV_per_atom": -0.014, "structure_is_by_analogy": true}], "energy_above_that_mixture_meV_per_atom": 87}, "structure": {"cell": {"a": 12.851, "b": 8.623, "c": 6.325, "beta": 91.7}, "sites": [["Mg", "2a", 0, 0, 0], ["Mg", "4i", 0.2745, 0, 0.9424], ["Mg", "4i", 0.3257, 0, 0.4652], ["Ag", "4h", 0, 0.266, 0.5], ["Ga", "4i", 0.1133, 0, 0.551], ["Ga", "4i", 0.4922, 0, 0.8001], ["Ga", "8j", 0.1366, 0.2452, 0.8215], ["Ga", "8j", 0.1607, 0.2049, 0.2348]], "relaxed_in": "r²SCAN", "before_relaxation": {"source": "a calculated one from the Alexandria database", "space_group": "C2/m", "cell": {"a": 12.927, "b": 8.594, "c": 6.534, "beta": 90.43}, "sites": [["Mg", "2a", 0, 0, 0], ["Mg", "4i", 0.2557, 0, 0.9355], ["Mg", "4i", 0.328, 0, 0.4554], ["Ag", "4h", 0, 0.2657, 0.5], ["Ga", "4i", 0.1172, 0, 0.5728], ["Ga", "4i", 0.4696, 0, 0.8061], ["Ga", "8j", 0.1217, 0.2616, 0.846], ["Ga", "8j", 0.1663, 0.2042, 0.2509]]}}, "notes_on_the_results": {"notes": ["DFT reaches this structure both by itself and after a learned potential has taken the relaxation's first steps. No distortion of lower symmetry was looked for, except any that an order of spins or orbitals brings, so the crystal may be unstable against one.", "No moments survive from a start with parallel spins."]}, "run_times": {"relaxation_and_ground_state": ["The learned potential PET-MAD, first guess at the structure, which DFT may not use (19 atoms): 16 s on 4 vCPUs (AMD EPYC).", "r²SCAN single point, 2 runs (19 atoms, 30 k-points, spin-polarised): 23 to 33 s each on 4 vCPUs (Intel Xeon).", "r²SCAN single point, 3 runs (19 atoms): from 7 s (90 k-points, light settings) to 26 s (256 k-points) on 16 vCPUs (Intel Xeon), summing to 51 s.", "r²SCAN relaxation, 3 runs (19 atoms): from 20 s (120 k-points, 6 steps) to 40 s (256 k-points, 4 steps) on 16 vCPUs (Intel Xeon), summing to 89 s.", "r²SCAN single point with band energies (19 atoms, 120 k-points, bands at 207 k-points): 17 s on 16 vCPUs (AMD EPYC).", "Together these used 47 vCPU-minutes."]}}